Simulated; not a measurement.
{"series": "O K edges: perfect cells of amorphous In–Zn oxide (In:Zn = 1:3)", "what_changes": "the cell, or the atom", "about": "These values are gathered from the members' own records, and the series may have further members that aren't given here. A pair of members is compared in the methods that have both. The methods disagree on it if two put it in opposite orders, each by more than any stated margin, and it's otherwise too close to tell if one is within that margin. Signs are counted likewise. A percentage is null where the mean size is within the margin. Agreement between methods doesn't show that they're right.", "quantities": [{"quantity": "the edge of an O drawn at random, in eV", "methods_and_checks": ["Plane-wave PAW DFT in VASP 6.6.1, with the potentials In_d, Ga_d_GW, Zn, O and H, at 450 eV, in a periodic amorphous cell of about 72 metal atoms, made self-consistent at the one k-point (¼, ¼, ¼). Each run begins with a rough one in PBEsol, which in a charged cell gives a BRMIX warning, as it starts from neutral atoms. Every run is a single point at a structure that r²SCAN relaxed in our DFT code, in a cell that a learned potential had quenched. The O K edge is the absorption of X-rays by one O's 1s electron, in the dipole approximation, as the mean of three polarisations. The cell is made self-consistent, without spin, with a whole 1s electron or half of one taken from that O and from the cell, in the meta-GGA r²SCAN or LAK. With that density held, the empty levels are found at four special k-points. A line's energy is its level, plus the cost in total energy of the whole hole in the same functional, plus one constant for each method, which puts crystalline ZnO's highest peak at 537.6 eV, the median of seven published spectra, which span 1.1 eV. Lines are Gaussians, 1 eV wide at half height, and there are no vibrations or excitations of a second electron. Everything is for 528 to 548 eV. The edge is where the cross-section first reaches 0.25 Mb, the mean energy is weighted by it, and a peak is a maximum that stands out by 3% of the highest. An initial-state shift is the depth of r²SCAN's 1s level with no hole, less the mean in the perfect cell. The O were drawn at random. In, Ga and Zn count as bonded to O within 2.65, 2.35 and 2.5 Å, and to H within 2.45, 2.2 and 2.25, and H to O within 1.3. At three sites in r²SCAN with a whole hole, a 3×3×3 mesh in place of the four k-points changed the cross-section by 1% on average, and moved the edge and peaks by at most 0.1 eV, though a faint peak can come or go. No larger cell was tried, and no second code has repeated a spectrum. Six measured peaks of crystalline β-Ga₂O₃, In₂O₃ and Mg(OH)₂ were compared with our nearest ones. On the scale that we had fixed beforehand, from the highest peaks of ZnO and MgO, r²SCAN's with a whole hole were 1.0 eV off on average, or 30% of the peaks' spacing, which misses our bar of 15%. That matched different peaks of MgO, so after seeing the spectra we set the scale here on ZnO alone. On it the miss is 0.5 eV (15%) with a whole hole in either functional, which is no fresh test. Half a hole does as well on the oxides, but gives no separate first peak in the hydroxide. The heights weren't checked, and we found no measured spectrum of a film like these or of a defect."], "members": [{"member": "cell 1, O 101 (Zn4)", "r²SCAN, whole hole": 532.03, "r²SCAN, half a hole": 531.87, "LAK, whole hole": 531.94}, {"member": "cell 1, O 113 (InZn3)", "r²SCAN, whole hole": 531.97, "r²SCAN, half a hole": 531.79, "LAK, whole hole": 531.92}, {"member": "cell 1, O 138 (InZn3)", "r²SCAN, whole hole": 532.08, "r²SCAN, half a hole": 531.88, "LAK, whole hole": 532.03}, {"member": "cell 1, O 141 (InZn3)", "r²SCAN, whole hole": 531.87, "r²SCAN, half a hole": 531.72, "LAK, whole hole": 531.78}, {"member": "cell 1, O 142 (InZn3)", "r²SCAN, whole hole": 531.46, "r²SCAN, half a hole": 531.11, "LAK, whole hole": 531.4}, {"member": "cell 1, O 80 (InZn3)", "r²SCAN, whole hole": 531.87, "r²SCAN, half a hole": 531.78, "LAK, whole hole": 531.83}, {"member": "cell 1, O 84 (In4)", "r²SCAN, whole hole": 531.59, "r²SCAN, half a hole": 531.32, "LAK, whole hole": 531.59}, {"member": "cell 1, O 94 (In2Zn)", "r²SCAN, whole hole": 531.49, "r²SCAN, half a hole": 531.31, "LAK, whole hole": 531.45}, {"member": "cell 2, O 105 (Zn4)", "r²SCAN, whole hole": 532.11, "r²SCAN, half a hole": 531.94, "LAK, whole hole": 532.05}, {"member": "cell 2, O 121 (InZn4)", "r²SCAN, whole hole": 531.69, "r²SCAN, half a hole": 531.43, "LAK, whole hole": 531.65}, {"member": "cell 2, O 146 (In2Zn2)", "r²SCAN, whole hole": 531.15, "r²SCAN, half a hole": 530.85, "LAK, whole hole": 531.1}, {"member": "cell 2, O 77 (In3Zn)", "r²SCAN, whole hole": 531.61, "r²SCAN, half a hole": 531.37, "LAK, whole hole": 531.58}, {"member": "cell 2, O 87 (Zn4)", "r²SCAN, whole hole": 532.27, "r²SCAN, half a hole": 532.13, "LAK, whole hole": 532.19}, {"member": "cell 2, O 90 (In3Zn)", "r²SCAN, whole hole": 531.58, "r²SCAN, half a hole": 531.34, "LAK, whole hole": 531.56}, {"member": "cell 2, O 94 (InZn4)", "r²SCAN, whole hole": 531.63, "r²SCAN, half a hole": 531.45, "LAK, whole hole": 531.57}, {"member": "cell 2, O 97 (Zn4)", "r²SCAN, whole hole": 532.26, "r²SCAN, half a hole": 532.17, "LAK, whole hole": 532.15}, {"member": "cell 3, O 105 (In2Zn2)", "r²SCAN, whole hole": 531.68, "r²SCAN, half a hole": 531.49, "LAK, whole hole": 531.64}, {"member": "cell 3, O 107 (InZn3)", "r²SCAN, whole hole": 532.26, "r²SCAN, half a hole": 532.13, "LAK, whole hole": 532.24}, {"member": "cell 3, O 113 (In2Zn2)", "r²SCAN, whole hole": 531.97, "r²SCAN, half a hole": 531.77, "LAK, whole hole": 531.98}, {"member": "cell 3, O 126 (Zn3)", "r²SCAN, whole hole": 531.52, "r²SCAN, half a hole": 531.34, "LAK, whole hole": 531.37}, {"member": "cell 3, O 135 (InZn3)", "r²SCAN, whole hole": 531.75, "r²SCAN, half a hole": 531.57, "LAK, whole hole": 531.6}, {"member": "cell 3, O 140 (Zn4)", "r²SCAN, whole hole": 532.27, "r²SCAN, half a hole": 532.09, "LAK, whole hole": 532.23}, {"member": "cell 3, O 148 (Zn5)", "r²SCAN, whole hole": 531.84, "r²SCAN, half a hole": 531.75, "LAK, whole hole": 531.74}, {"member": "cell 3, O 78 (In2Zn2)", "r²SCAN, whole hole": 531.83, "r²SCAN, half a hole": 531.62, "LAK, whole hole": 531.81}, {"member": "cell 4, O 118 (InZn3)", "r²SCAN, whole hole": 531.94, "r²SCAN, half a hole": 531.7, "LAK, whole hole": 531.86}, {"member": "cell 4, O 120 (In2Zn2)", "r²SCAN, whole hole": 532.02, "r²SCAN, half a hole": 531.79, "LAK, whole hole": 531.99}, {"member": "cell 4, O 129 (Zn4)", "r²SCAN, whole hole": 532.27, "r²SCAN, half a hole": 531.99, "LAK, whole hole": 532.16}, {"member": "cell 4, O 141 (In3Zn)", "r²SCAN, whole hole": 532.01, "r²SCAN, half a hole": 531.81, "LAK, whole hole": 532.0}, {"member": "cell 4, O 73 (InZn3)", "r²SCAN, whole hole": 531.67, "r²SCAN, half a hole": 531.47, "LAK, whole hole": 531.61}, {"member": "cell 4, O 75 (InZn3)", "r²SCAN, whole hole": 531.96, "r²SCAN, half a hole": 531.78, "LAK, whole hole": 531.89}, {"member": "cell 4, O 85 (In2Zn2)", "r²SCAN, whole hole": 532.41, "r²SCAN, half a hole": 532.26, "LAK, whole hole": 532.42}, {"member": "cell 4, O 93 (InZn3)", "r²SCAN, whole hole": 531.72, "r²SCAN, half a hole": 531.45, "LAK, whole hole": 531.61}, {"member": "cell 5, O 103 (Zn3)", "r²SCAN, whole hole": 531.51, "r²SCAN, half a hole": 531.18, "LAK, whole hole": 531.39}, {"member": "cell 5, O 107 (InZn3)", "r²SCAN, whole hole": 532.01, "r²SCAN, half a hole": 531.82, "LAK, whole hole": 531.9}, {"member": "cell 5, O 125 (In2Zn2)", "r²SCAN, whole hole": 531.76, "r²SCAN, half a hole": 531.61, "LAK, whole hole": 531.69}, {"member": "cell 5, O 128 (Zn4)", "r²SCAN, whole hole": 532.02, "r²SCAN, half a hole": 531.82, "LAK, whole hole": 531.93}, {"member": "cell 5, O 136 (InZn3)", "r²SCAN, whole hole": 532.02, "r²SCAN, half a hole": 531.85, "LAK, whole hole": 531.93}, {"member": "cell 5, O 85 (InZn3)", "r²SCAN, whole hole": 531.94, "r²SCAN, half a hole": 531.85, "LAK, whole hole": 531.83}, {"member": "cell 5, O 88 (InZn3)", "r²SCAN, whole hole": 532.69, "r²SCAN, half a hole": 532.62, "LAK, whole hole": 532.62}, {"member": "cell 5, O 95 (InZn3)", "r²SCAN, whole hole": 531.63, "r²SCAN, half a hole": 531.44, "LAK, whole hole": 531.5}, {"member": "cell 6, O 107 (In2Zn2)", "r²SCAN, whole hole": 531.56, "r²SCAN, half a hole": 531.33, "LAK, whole hole": 531.5}, {"member": "cell 6, O 118 (InZn3)", "r²SCAN, whole hole": 531.94, "r²SCAN, half a hole": 531.76, "LAK, whole hole": 531.85}, {"member": "cell 6, O 119 (In2Zn2)", "r²SCAN, whole hole": 532.39, "r²SCAN, half a hole": 532.21, "LAK, whole hole": 532.35}, {"member": "cell 6, O 122 (Zn4)", "r²SCAN, whole hole": 532.38, "r²SCAN, half a hole": 532.27, "LAK, whole hole": 532.25}, {"member": "cell 6, O 143 (In2Zn2)", "r²SCAN, whole hole": 531.49, "r²SCAN, half a hole": 531.27, "LAK, whole hole": 531.43}, {"member": "cell 6, O 147 (InZn2)", "r²SCAN, whole hole": 531.65, "r²SCAN, half a hole": 531.56, "LAK, whole hole": 531.6}, {"member": "cell 6, O 78 (In2Zn2)", "r²SCAN, whole hole": 531.51, "r²SCAN, half a hole": 531.28, "LAK, whole hole": 531.43}, {"member": "cell 6, O 96 (InZn3)", "r²SCAN, whole hole": 531.6, "r²SCAN, half a hole": 531.34, "LAK, whole hole": 531.54}, {"member": "cell 7, O 100 (In2Zn2)", "r²SCAN, whole hole": 532.11, "r²SCAN, half a hole": 531.89, "LAK, whole hole": 532.06}, {"member": "cell 7, O 113 (Zn4)", "r²SCAN, whole hole": 532.2, "r²SCAN, half a hole": 532.06, "LAK, whole hole": 532.08}, {"member": "cell 7, O 133 (InZn3)", "r²SCAN, whole hole": 531.98, "r²SCAN, half a hole": 531.73, "LAK, whole hole": 531.92}, {"member": "cell 7, O 149 (InZn3)", "r²SCAN, whole hole": 532.17, "r²SCAN, half a hole": 531.99, "LAK, whole hole": 532.12}, {"member": "cell 7, O 75 (In2Zn2)", "r²SCAN, whole hole": 530.85, "r²SCAN, half a hole": 530.7, "LAK, whole hole": 530.79}, {"member": "cell 7, O 82 (InZn3)", "r²SCAN, whole hole": 532.05, "r²SCAN, half a hole": 531.83, "LAK, whole hole": 531.97}, {"member": "cell 7, O 88 (In3Zn)", "r²SCAN, whole hole": 531.57, "r²SCAN, half a hole": 531.28, "LAK, whole hole": 531.54}, {"member": "cell 7, O 92 (InZn3)", "r²SCAN, whole hole": 531.7, "r²SCAN, half a hole": 531.54, "LAK, whole hole": 531.69}], "agreement": {"margin": 0.1, "all methods": {"on_each_member's_sign": {"agree": 56, "disagree": 0}, "on_each_pair's_order": {"agree": 1150, "disagree": 0, "too_close_to_tell": 390}}, "r²SCAN, half a hole against r²SCAN, whole hole": {"on_each_member's_sign": {"agree": 56, "disagree": 0}, "on_each_pair's_order": {"agree": 1191, "disagree": 0, "too_close_to_tell": 349}, "mean_difference": -0.193, "mean_absolute_difference_as_percent_of_the_mean_size": 0.0, "mean_absolute_difference_in_changes_between_members_as_percent_of_their_mean_size": 18.5}, "LAK, whole hole against r²SCAN, whole hole": {"on_each_member's_sign": {"agree": 56, "disagree": 0}, "on_each_pair's_order": {"agree": 1192, "disagree": 0, "too_close_to_tell": 348}, "mean_difference": -0.0654, "mean_absolute_difference_as_percent_of_the_mean_size": 0.0, "mean_absolute_difference_in_changes_between_members_as_percent_of_their_mean_size": 11.7}}}, {"quantity": "the mean energy of an O drawn at random, in eV", "methods_and_checks": ["Plane-wave PAW DFT in VASP 6.6.1, with the potentials In_d, Ga_d_GW, Zn, O and H, at 450 eV, in a periodic amorphous cell of about 72 metal atoms, made self-consistent at the one k-point (¼, ¼, ¼). Each run begins with a rough one in PBEsol, which in a charged cell gives a BRMIX warning, as it starts from neutral atoms. Every run is a single point at a structure that r²SCAN relaxed in our DFT code, in a cell that a learned potential had quenched. The O K edge is the absorption of X-rays by one O's 1s electron, in the dipole approximation, as the mean of three polarisations. The cell is made self-consistent, without spin, with a whole 1s electron or half of one taken from that O and from the cell, in the meta-GGA r²SCAN or LAK. With that density held, the empty levels are found at four special k-points. A line's energy is its level, plus the cost in total energy of the whole hole in the same functional, plus one constant for each method, which puts crystalline ZnO's highest peak at 537.6 eV, the median of seven published spectra, which span 1.1 eV. Lines are Gaussians, 1 eV wide at half height, and there are no vibrations or excitations of a second electron. Everything is for 528 to 548 eV. The edge is where the cross-section first reaches 0.25 Mb, the mean energy is weighted by it, and a peak is a maximum that stands out by 3% of the highest. An initial-state shift is the depth of r²SCAN's 1s level with no hole, less the mean in the perfect cell. The O were drawn at random. In, Ga and Zn count as bonded to O within 2.65, 2.35 and 2.5 Å, and to H within 2.45, 2.2 and 2.25, and H to O within 1.3. At three sites in r²SCAN with a whole hole, a 3×3×3 mesh in place of the four k-points changed the cross-section by 1% on average, and moved the edge and peaks by at most 0.1 eV, though a faint peak can come or go. No larger cell was tried, and no second code has repeated a spectrum. Six measured peaks of crystalline β-Ga₂O₃, In₂O₃ and Mg(OH)₂ were compared with our nearest ones. On the scale that we had fixed beforehand, from the highest peaks of ZnO and MgO, r²SCAN's with a whole hole were 1.0 eV off on average, or 30% of the peaks' spacing, which misses our bar of 15%. That matched different peaks of MgO, so after seeing the spectra we set the scale here on ZnO alone. On it the miss is 0.5 eV (15%) with a whole hole in either functional, which is no fresh test. Half a hole does as well on the oxides, but gives no separate first peak in the hydroxide. The heights weren't checked, and we found no measured spectrum of a film like these or of a defect."], "members": [{"member": "cell 1, O 101 (Zn4)", "r²SCAN, whole hole": 538.34, "r²SCAN, half a hole": 538.51, "LAK, whole hole": 538.29}, {"member": "cell 1, O 113 (InZn3)", "r²SCAN, whole hole": 538.62, "r²SCAN, half a hole": 538.83, "LAK, whole hole": 538.57}, {"member": "cell 1, O 138 (InZn3)", "r²SCAN, whole hole": 538.56, "r²SCAN, half a hole": 538.73, "LAK, whole hole": 538.52}, {"member": "cell 1, O 141 (InZn3)", "r²SCAN, whole hole": 538.53, "r²SCAN, half a hole": 538.75, "LAK, whole hole": 538.47}, {"member": "cell 1, O 142 (InZn3)", "r²SCAN, whole hole": 538.54, "r²SCAN, half a hole": 538.75, "LAK, whole hole": 538.51}, {"member": "cell 1, O 80 (InZn3)", "r²SCAN, whole hole": 538.73, "r²SCAN, half a hole": 538.97, "LAK, whole hole": 538.7}, {"member": "cell 1, O 84 (In4)", "r²SCAN, whole hole": 538.24, "r²SCAN, half a hole": 538.32, "LAK, whole hole": 538.24}, {"member": "cell 1, O 94 (In2Zn)", "r²SCAN, whole hole": 538.31, "r²SCAN, half a hole": 538.47, "LAK, whole hole": 538.29}, {"member": "cell 2, O 105 (Zn4)", "r²SCAN, whole hole": 538.59, "r²SCAN, half a hole": 538.7, "LAK, whole hole": 538.53}, {"member": "cell 2, O 121 (InZn4)", "r²SCAN, whole hole": 538.31, "r²SCAN, half a hole": 538.47, "LAK, whole hole": 538.28}, {"member": "cell 2, O 146 (In2Zn2)", "r²SCAN, whole hole": 538.6, "r²SCAN, half a hole": 538.74, "LAK, whole hole": 538.58}, {"member": "cell 2, O 77 (In3Zn)", "r²SCAN, whole hole": 538.65, "r²SCAN, half a hole": 538.78, "LAK, whole hole": 538.65}, {"member": "cell 2, O 87 (Zn4)", "r²SCAN, whole hole": 538.74, "r²SCAN, half a hole": 538.96, "LAK, whole hole": 538.69}, {"member": "cell 2, O 90 (In3Zn)", "r²SCAN, whole hole": 538.06, "r²SCAN, half a hole": 538.15, "LAK, whole hole": 538.03}, {"member": "cell 2, O 94 (InZn4)", "r²SCAN, whole hole": 538.35, "r²SCAN, half a hole": 538.47, "LAK, whole hole": 538.32}, {"member": "cell 2, O 97 (Zn4)", "r²SCAN, whole hole": 538.75, "r²SCAN, half a hole": 539.02, "LAK, whole hole": 538.69}, {"member": "cell 3, O 105 (In2Zn2)", "r²SCAN, whole hole": 538.54, "r²SCAN, half a hole": 538.72, "LAK, whole hole": 538.51}, {"member": "cell 3, O 107 (InZn3)", "r²SCAN, whole hole": 538.45, "r²SCAN, half a hole": 538.77, "LAK, whole hole": 538.41}, {"member": "cell 3, O 113 (In2Zn2)", "r²SCAN, whole hole": 538.35, "r²SCAN, half a hole": 538.58, "LAK, whole hole": 538.35}, {"member": "cell 3, O 126 (Zn3)", "r²SCAN, whole hole": 538.47, "r²SCAN, half a hole": 538.61, "LAK, whole hole": 538.37}, {"member": "cell 3, O 135 (InZn3)", "r²SCAN, whole hole": 538.57, "r²SCAN, half a hole": 538.8, "LAK, whole hole": 538.53}, {"member": "cell 3, O 140 (Zn4)", "r²SCAN, whole hole": 538.42, "r²SCAN, half a hole": 538.66, "LAK, whole hole": 538.37}, {"member": "cell 3, O 148 (Zn5)", "r²SCAN, whole hole": 538.5, "r²SCAN, half a hole": 538.63, "LAK, whole hole": 538.44}, {"member": "cell 3, O 78 (In2Zn2)", "r²SCAN, whole hole": 538.5, "r²SCAN, half a hole": 538.63, "LAK, whole hole": 538.47}, {"member": "cell 4, O 118 (InZn3)", "r²SCAN, whole hole": 538.34, "r²SCAN, half a hole": 538.44, "LAK, whole hole": 538.27}, {"member": "cell 4, O 120 (In2Zn2)", "r²SCAN, whole hole": 538.22, "r²SCAN, half a hole": 538.37, "LAK, whole hole": 538.21}, {"member": "cell 4, O 129 (Zn4)", "r²SCAN, whole hole": 539.09, "r²SCAN, half a hole": 539.35, "LAK, whole hole": 539.04}, {"member": "cell 4, O 141 (In3Zn)", "r²SCAN, whole hole": 538.12, "r²SCAN, half a hole": 538.2, "LAK, whole hole": 538.1}, {"member": "cell 4, O 73 (InZn3)", "r²SCAN, whole hole": 538.32, "r²SCAN, half a hole": 538.46, "LAK, whole hole": 538.29}, {"member": "cell 4, O 75 (InZn3)", "r²SCAN, whole hole": 538.4, "r²SCAN, half a hole": 538.61, "LAK, whole hole": 538.38}, {"member": "cell 4, O 85 (In2Zn2)", "r²SCAN, whole hole": 538.52, "r²SCAN, half a hole": 538.79, "LAK, whole hole": 538.52}, {"member": "cell 4, O 93 (InZn3)", "r²SCAN, whole hole": 538.81, "r²SCAN, half a hole": 539.0, "LAK, whole hole": 538.74}, {"member": "cell 5, O 103 (Zn3)", "r²SCAN, whole hole": 538.4, "r²SCAN, half a hole": 538.59, "LAK, whole hole": 538.32}, {"member": "cell 5, O 107 (InZn3)", "r²SCAN, whole hole": 538.8, "r²SCAN, half a hole": 539.04, "LAK, whole hole": 538.75}, {"member": "cell 5, O 125 (In2Zn2)", "r²SCAN, whole hole": 538.5, "r²SCAN, half a hole": 538.58, "LAK, whole hole": 538.47}, {"member": "cell 5, O 128 (Zn4)", "r²SCAN, whole hole": 538.7, "r²SCAN, half a hole": 538.91, "LAK, whole hole": 538.63}, {"member": "cell 5, O 136 (InZn3)", "r²SCAN, whole hole": 538.2, "r²SCAN, half a hole": 538.35, "LAK, whole hole": 538.13}, {"member": "cell 5, O 85 (InZn3)", "r²SCAN, whole hole": 538.45, "r²SCAN, half a hole": 538.64, "LAK, whole hole": 538.39}, {"member": "cell 5, O 88 (InZn3)", "r²SCAN, whole hole": 538.93, "r²SCAN, half a hole": 539.17, "LAK, whole hole": 538.89}, {"member": "cell 5, O 95 (InZn3)", "r²SCAN, whole hole": 538.48, "r²SCAN, half a hole": 538.59, "LAK, whole hole": 538.42}, {"member": "cell 6, O 107 (In2Zn2)", "r²SCAN, whole hole": 537.93, "r²SCAN, half a hole": 538.03, "LAK, whole hole": 537.9}, {"member": "cell 6, O 118 (InZn3)", "r²SCAN, whole hole": 538.96, "r²SCAN, half a hole": 539.19, "LAK, whole hole": 538.91}, {"member": "cell 6, O 119 (In2Zn2)", "r²SCAN, whole hole": 538.17, "r²SCAN, half a hole": 538.37, "LAK, whole hole": 538.11}, {"member": "cell 6, O 122 (Zn4)", "r²SCAN, whole hole": 538.61, "r²SCAN, half a hole": 538.91, "LAK, whole hole": 538.53}, {"member": "cell 6, O 143 (In2Zn2)", "r²SCAN, whole hole": 538.3, "r²SCAN, half a hole": 538.43, "LAK, whole hole": 538.27}, {"member": "cell 6, O 147 (InZn2)", "r²SCAN, whole hole": 538.28, "r²SCAN, half a hole": 538.38, "LAK, whole hole": 538.22}, {"member": "cell 6, O 78 (In2Zn2)", "r²SCAN, whole hole": 538.07, "r²SCAN, half a hole": 538.19, "LAK, whole hole": 538.02}, {"member": "cell 6, O 96 (InZn3)", "r²SCAN, whole hole": 538.64, "r²SCAN, half a hole": 538.75, "LAK, whole hole": 538.57}, {"member": "cell 7, O 100 (In2Zn2)", "r²SCAN, whole hole": 538.72, "r²SCAN, half a hole": 538.89, "LAK, whole hole": 538.68}, {"member": "cell 7, O 113 (Zn4)", "r²SCAN, whole hole": 538.77, "r²SCAN, half a hole": 539.01, "LAK, whole hole": 538.7}, {"member": "cell 7, O 133 (InZn3)", "r²SCAN, whole hole": 538.38, "r²SCAN, half a hole": 538.55, "LAK, whole hole": 538.33}, {"member": "cell 7, O 149 (InZn3)", "r²SCAN, whole hole": 538.53, "r²SCAN, half a hole": 538.82, "LAK, whole hole": 538.5}, {"member": "cell 7, O 75 (In2Zn2)", "r²SCAN, whole hole": 538.19, "r²SCAN, half a hole": 538.14, "LAK, whole hole": 538.17}, {"member": "cell 7, O 82 (InZn3)", "r²SCAN, whole hole": 538.59, "r²SCAN, half a hole": 538.76, "LAK, whole hole": 538.51}, {"member": "cell 7, O 88 (In3Zn)", "r²SCAN, whole hole": 538.53, "r²SCAN, half a hole": 538.67, "LAK, whole hole": 538.52}, {"member": "cell 7, O 92 (InZn3)", "r²SCAN, whole hole": 538.28, "r²SCAN, half a hole": 538.46, "LAK, whole hole": 538.21}], "agreement": {"margin": 0.1, "all methods": {"on_each_member's_sign": {"agree": 56, "disagree": 0}, "on_each_pair's_order": {"agree": 1068, "disagree": 1, "too_close_to_tell": 471}}, "r²SCAN, half a hole against r²SCAN, whole hole": {"on_each_member's_sign": {"agree": 56, "disagree": 0}, "on_each_pair's_order": {"agree": 1105, "disagree": 0, "too_close_to_tell": 435}, "mean_difference": 0.173, "mean_absolute_difference_as_percent_of_the_mean_size": 0.0, "mean_absolute_difference_in_changes_between_members_as_percent_of_their_mean_size": 28.5}, "LAK, whole hole against r²SCAN, whole hole": {"on_each_member's_sign": {"agree": 56, "disagree": 0}, "on_each_pair's_order": {"agree": 1124, "disagree": 0, "too_close_to_tell": 416}, "mean_difference": -0.0436, "mean_absolute_difference_as_percent_of_the_mean_size": 0.0, "mean_absolute_difference_in_changes_between_members_as_percent_of_their_mean_size": 9.9}}}]}